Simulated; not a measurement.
{"material": "amorphous InGaZnO₄", "defect": "Ta in place of Ga", "method": "These results are calculated by density functional theory, in the hybrid HSE06 unless a key names another functional. The film is modelled by 6 periodic cells, with no surface, which were chosen from 8 for a low energy and a wide gap. First the learned potential PET-MAD-S 1.6 quenched them from the melt at about 60 K/ps, with springs to keep hot anions from pairing. r²SCAN then aged each by keeping whichever of over 100 local disturbances lowered it, and r²SCAN+rVV10 relaxed it to zero stress. Plain r²SCAN then relaxed its atoms once more. Each site is a random Ga atom of a cell. The film only relaxes about the defect, and isn't melted or annealed with it, so an impurity that was there during growth may be bonded otherwise. Our plane-wave PAW DFT code relaxed each charge at fixed volume and spin, first in r²SCAN (500 eV) from distorted starts and from the neighbouring charges' structures, and then in HSE06 (450 eV) from the best of those, at the k-point (¼, ¼, ¼), with Γ too for the band edges. Spin–orbit coupling and zero-point motion are left out. Charged cells have Kumagai and Oba's correction, and vertical levels that of Gake et al., both in our own code, with the film's dielectric constants from perturbation theory in r²SCAN, at Γ in one to three of its cells. A carrier that is trapped away from the defect gets a point charge of its own, even in a neutral cell. Where such a neutral has one pair and no spin, the defect's point charge is shifted by the dipole of the ions' moves. With a distant carrier the correction is rough, and can be off by more than the error stated below.", "known_error": "In our tests, mostly on vacancies, H and main-group guests in oxides and nitrides, a site's thermodynamic level in HSE06 moved by 0.05 eV in VASP at the same structures (root mean square), by 0.2 in a cell four times as large, and by 0.2 with 60% more starts, which moved a mean of six sites by 0.1. Most hardly moved, and a few by 1 eV or more. Those starts moved HSE06's vertical levels by 0.4 eV, and formation energies in both HSE06 and r²SCAN by 0.2, apart from two sites in Si₃N₄. Where we compared them, HSE06's gaps of such cells lay from about 1.5 eV under measured ones (SiO₂ and AlN) to about 1 over (Nb₂O₅), so whether a level near an edge is in a real film's gap isn't settled.", "check_against_measurements": "In HSE06, eleven vertical levels in amorphous oxides were 0.9 eV from measured absorption, photoemission and detrapping energies (root mean square), which misses our bar of 0.6, though an absorption also has the attraction that these leave out. The error in a change was 1.2 eV, against 2.1 for predicting none. HSE06's thermodynamic levels in two silicate glasses failed against redox potentials in melts: under 80% of pairs were in order, and changes were worse than predicting none. A melt compensates each charge and these cells don't, and the errors follow the defect's charge, by about 1 eV for each unit.", "definitions": "A level is the Fermi level at which two relaxed charges are equal in energy, whatever barrier lies between them. A vertical level keeps the atoms of its first charge, and has no attraction between electron and hole. Each method's edges are its own highest filled and lowest empty levels of the same cell with nothing added. They can be tail states, and they and the film's own traps can lie on the miscoordinated atoms that a fast quench leaves. U is the level at which a charge gains an electron less that at which it loses one. It is given only at sites where every carrier is on or beside the defect, and the spin on the Ta changes in both steps with no bond between anions made or broken, so its mean needn't be the difference of the mean levels. A carrier counts as spread if under about half of it lies in a sphere of 15 atoms' volume. So small a cell can't hold a shallow, hydrogen-like state. A state with no unpaired electron is spin-restricted. Each method has its own state of each charge, which is the lowest that it found before any correction, except that one with a spread carrier has to be 0.7 eV lower to count, and one with a carrier trapped elsewhere 0.5 eV. Charges that weren't tried can be lower, as the film itself can trap further carriers. A bond is any contact within 0.45 Å of the covalent radii's sum that no third atom bridges at over 80°. But two cations, or two anions, that have two N or O neighbours in common count as bonded only if they share a filled orbital near the gap. Formation energies have the Fermi level at the method's own valence edge, and exchange atoms with bcc Ta and α-Ga. They leave out what the glass itself gained, where undoing the defect shows a gain. If the Ta held all the change, its formal valence would be the charge plus 3. An atom's spin or share is that in its Voronoi cell. Where a state lists contacts between the film's cations, two that have an N or O neighbour in common appear only if they share a filled orbital near the gap. A real bond can be missing from that list.", "charges_tried": ["+2", "+1", "0", "−1"], "site": "4 of 6", "place_angstrom": [5.27, 1.11, 8.09], "bonds_of_the_Ga_that_was_there_in_r2scan": "O at 1.81, O at 1.83, O at 1.90, O at 1.92 Å", "the_host_cells_atoms_by_number_of_bonds_in_r2scan": {"Ga": {"4": 9, "5": 5, "6": 1}, "In": {"5": 5, "6": 10}, "O": {"3": 24, "4": 36}, "Zn": {"4": 11, "5": 4}}, "structure_before_relaxing_made_from_the_r2scan_host": {"lattice_angstrom": [[10.903, -0.011, -0.027], [-0.012, 10.698, -0.102], [-0.027, -0.1, 10.955]], "positions_angstrom": {"Ga1": [5.69, 5.49, 4.15], "Ga2": [9.83, 1.01, 4.79], "Ga3": [9.52, 4.23, 11.1], "Ga4": [4.11, -0.54, 3.29], "Ga5": [3.78, 9.61, 0.17], "Ga6": [2.34, 6.7, 9.95], "Ga7": [9.78, 8.36, 5.24], "Ga8": [8.16, 7.44, -0.08], "Ga9": [10.02, 4.22, 5.88], "Ga10": [1.46, 1.82, 6.13], "Ga11": [1.55, 4.39, 7.52], "Ga12": [-0.01, 6.71, 0.47], "Ga13": [7.14, 2.9, 5.71], "Ga14": [5.01, 8.21, 5.47], "In15": [8.59, 1.51, 8.51], "In16": [2.72, 9.09, 8.07], "In17": [6.26, 4.55, 12.26], "In18": [7.21, 10.22, 10.59], "In19": [3.75, 6.66, 1.92], "In20": [1.58, 0.93, 1.96], "In21": [7.14, 10.53, 5.3], "In22": [9.68, 1.56, 0.81], "In23": [7.26, 4.57, 8.95], "In24": [11.16, 9.44, 10.3], "In25": [0.88, 8.36, 2.6], "In26": [9.12, 5.59, 3.28], "In27": [4.13, 5.8, 7.1], "In28": [4.2, 4.17, -1.23], "In29": [3.87, 2.98, 3.33], "O30": [9.85, 7.59, 10.16], "O31": [3.21, 2.49, 10.66], "O32": [10.76, 5.06, 7.33], "O33": [8.02, 0.63, 1.49], "O34": [9.54, 3.87, 1.92], "O35": [7.96, 1.67, 4.49], "O36": [6.08, 3.6, 10.45], "O37": [9.01, 0.54, 6.68], "O38": [3.69, 0.23, 8.37], "O39": [5.23, 7.38, 3.78], "O40": [9.3, 10.7, 9.89], "O41": [10.69, 9.85, 1.39], "O42": [1.63, 2.57, 7.81], "O43": [3.7, 7.79, 6.78], "O44": [4.45, 4.93, 2.85], "O45": [3.91, 9.66, 4.97], "O46": [2.21, 10.51, 0.02], "O47": [7.72, 8.63, 1.25], "O48": [5.56, 3.63, 4.93], "O49": [2.52, 4.99, 6.0], "O50": [9.61, 8.48, 7.1], "O51": [2.04, 9.99, 3.12], "O52": [8.32, 4.37, 5.25], "O53": [5.74, 2.71, 2.07], "O54": [2.07, 6.73, 3.03], "O55": [0.3, 5.04, -0.19], "O56": [-0.04, 4.95, 4.36], "O57": [3.71, 8.11, 9.82], "O58": [3.05, 5.4, 11.16], "O59": [10.59, 1.43, 3.07], "O60": [8.25, 6.23, 7.98], "O61": [0.65, 8.06, 4.85], "O62": [8.11, 5.48, 10.88], "O63": [6.79, 0.59, 8.94], "O64": [1.24, 7.59, 8.7], "O65": [5.65, 6.68, 0.85], "O66": [0.68, 2.01, 0.3], "O67": [3.73, 1.06, 2.41], "O68": [1.96, 3.17, 2.44], "O69": [5.79, 6.15, 5.9], "O70": [6.55, 8.85, 6.33], "O71": [7.79, 3.18, 7.49], "O72": [5.41, 5.67, 8.77], "O73": [10.7, 2.55, 5.58], "O74": [2.7, 5.26, 8.66], "O75": [1.02, 10.36, 8.58], "O76": [4.71, 2.93, 8.02], "O77": [8.9, 2.84, 10.13], "O78": [7.13, 5.43, 2.98], "O79": [0.73, 0.15, 5.84], "O80": [7.06, 8.27, 9.62], "O81": [9.15, 9.87, 4.26], "O82": [2.93, 2.13, 5.09], "O83": [6.08, 10.27, 3.39], "O84": [8.66, 7.05, 4.75], "O85": [10.09, 7.01, 2.05], "O86": [5.94, 1.32, 6.31], "O87": [4.17, 8.82, 1.79], "O88": [1.47, 7.77, 0.44], "O89": [5.23, 10.69, 0.02], "Zn90": [7.69, 8.19, 7.76], "Zn91": [10.29, 6.86, 8.16], "Zn92": [1.55, 6.1, 4.72], "Zn93": [0.2, 3.35, 3.21], "Zn94": [1.78, 3.77, 0.58], "Zn95": [10.51, 10.23, 7.29], "Zn96": [5.43, 7.18, 9.97], "Zn97": [4.33, 2.7, 6.2], "Zn98": [8.96, 9.74, 2.29], "Zn99": [1.98, 9.57, 5.04], "Zn100": [7.74, 6.07, 6.13], "Zn101": [6.83, 1.35, 2.84], "Zn102": [2.18, 1.23, 9.48], "Zn103": [4.72, 1.74, 0.7], "Zn104": [6.16, 8.3, 2.34], "Ta105": [5.27, 1.11, 8.09]}}, "gap_in_hse06_ev": 2.78, "gap_in_r2scan_ev": 1.63, "levels": [{"charges": "+2/+1", "above_valence_edge_in_hse06_ev": null, "below_conduction_edge_in_hse06_ev": null, "notes_on_hse06": ["Here there is no value, as a carrier is spread over the cell at charge +1."]}, {"charges": "+1/0", "above_valence_edge_in_hse06_ev": null, "below_conduction_edge_in_hse06_ev": null, "notes_on_hse06": ["Here there is no value, as a carrier is spread over the cell at charge +1."]}, {"charges": "0/−1", "above_valence_edge_in_hse06_ev": null, "below_conduction_edge_in_hse06_ev": null, "notes_on_hse06": ["Here there is no value, as a carrier is spread over the cell at charge −1."]}, {"charges": "+2/0", "above_valence_edge_in_hse06_ev": 3.21, "below_conduction_edge_in_hse06_ev": -0.43, "above_valence_edge_in_r2scan_ev": 2.31, "notes_on_hse06": ["Here it lies above the conduction edge, so charge 0 is at best metastable.", "Here a carrier lies mainly on the film's atoms beyond the defect's first neighbours at charge 0, in a trap that the film has anyway or that the defect made."]}], "states_in_hse06": [{"charge": "+2", "unpaired_electrons": 0, "lowest_of_the_charges_tried_at_fermi_levels": "throughout the gap", "formation_energy_in_r2scan_ev": -7.14, "correction_included_in_hse06_ev": 0.73, "bonds_of_the_added_Ta": "O at 1.82, O at 1.84, O at 1.92, O at 1.93, O at 2.27 Å", "unpaired_electrons_tried_in_either_method": [0], "starts": {"HSE06": 1, "r²SCAN": 7}, "largest_force_ev_per_angstrom": 0.013, "relaxed_positions_of_atoms_that_moved_over_0.15_angstrom": {"Ga1": [5.67, 5.6, 4.06], "Ga2": [9.78, 0.87, 5.11], "Ga3": [9.46, 4.15, 10.92], "Ga5": [3.94, 9.81, 0.15], "Ga6": [2.35, 7.0, 10.0], "Ga9": [9.97, 4.15, 6.04], "Ga10": [1.16, 1.59, 6.94], "Ga11": [1.49, 4.58, 7.66], "Ga13": [6.98, 2.87, 5.49], "Ga14": [4.87, 8.33, 5.43], "In15": [8.76, 1.66, 8.24], "In16": [2.81, 9.36, 8.12], "In17": [6.44, 4.61, 12.21], "In18": [7.47, 10.27, 10.49], "In20": [1.79, 0.94, 1.92], "In21": [7.15, 10.37, 5.18], "In22": [9.8, 1.85, 1.77], "In26": [9.23, 5.38, 3.33], "In27": [4.14, 6.0, 7.16], "In28": [4.03, 4.37, -1.19], "In29": [4.21, 2.95, 3.07], "O30": [9.85, 7.44, 10.18], "O31": [3.21, 2.65, 10.81], "O32": [10.75, 5.26, 7.3], "O33": [8.23, 0.61, 1.42], "O34": [9.15, 3.81, 1.72], "O36": [5.91, 3.58, 10.4], "O37": [8.75, 0.28, 6.68], "O38": [4.19, 0.2, 8.36], "O40": [9.53, 10.51, 9.45], "O42": [1.52, 2.89, 8.28], "O43": [3.67, 7.95, 6.81], "O44": [4.59, 4.95, 2.69], "O48": [5.29, 3.44, 4.84], "O52": [8.29, 4.24, 5.34], "O53": [6.0, 2.69, 1.95], "O55": [0.28, 4.95, -0.02], "O56": [0.04, 4.66, 4.53], "O57": [3.79, 8.28, 9.84], "O58": [3.01, 5.58, 11.17], "O59": [10.67, 1.58, 3.61], "O60": [8.08, 6.17, 7.93], "O63": [6.93, 0.88, 9.02], "O64": [1.24, 8.18, 8.9], "O66": [0.57, 2.05, 0.58], "O67": [3.89, 1.02, 2.38], "O68": [2.17, 3.1, 2.6], "O69": [5.73, 5.93, 5.86], "O70": [6.5, 8.73, 6.22], "O71": [7.1, 2.93, 7.4], "O73": [10.28, 2.39, 6.5], "O74": [2.6, 5.63, 8.68], "O75": [1.3, 10.94, 8.25], "O76": [4.42, 3.07, 7.91], "O77": [8.89, 3.29, 9.45], "O79": [0.42, 0.05, 5.98], "O82": [2.23, 2.16, 5.54], "O84": [8.86, 6.83, 4.81], "O85": [10.14, 6.91, 2.17], "O86": [5.77, 1.06, 6.17], "O89": [5.46, 10.79, 0.04], "Zn91": [10.02, 6.81, 8.24], "Zn93": [1.07, 2.99, 4.18], "Zn94": [1.79, 3.9, 0.84], "Zn95": [10.37, 10.04, 7.6], "Zn97": [3.72, 3.21, 6.05], "Zn98": [9.03, 9.61, 2.28], "Zn99": [1.85, 9.81, 5.03], "Zn101": [6.83, 1.14, 2.69], "Zn102": [1.83, 1.57, 9.84], "Zn103": [5.07, 1.96, 0.35], "Ta105": [5.46, 1.45, 7.92]}}, {"charge": "+1", "unpaired_electrons": 1, "carriers": "some spread over the cell", "bonds_of_the_added_Ta": "O at 1.82, O at 1.83, O at 1.91, O at 1.93, O at 2.27 Å", "atoms_with_most_spin": [{"atom": "In16", "spin": 0.04, "from_the_added_atom_angstrom": 3.9, "bonds": "O at 2.07, O at 2.11, O at 2.13, O at 2.19, O at 2.26 Å"}], "unpaired_electrons_tried_in_either_method": [1], "starts": {"HSE06": 2, "r²SCAN": 9}, "largest_force_ev_per_angstrom": 0.021, "relaxed_positions_of_atoms_that_moved_over_0.15_angstrom": {"Ga2": [9.78, 0.87, 5.1], "Ga3": [9.46, 4.16, 10.92], "Ga5": [3.93, 9.81, 0.14], "Ga6": [2.35, 7.0, 10.0], "Ga9": [9.98, 4.16, 6.04], "Ga10": [1.16, 1.59, 6.94], "Ga11": [1.5, 4.59, 7.66], "Ga13": [6.99, 2.87, 5.49], "Ga14": [4.88, 8.33, 5.43], "In15": [8.77, 1.66, 8.24], "In16": [2.8, 9.36, 8.09], "In17": [6.45, 4.61, 12.2], "In18": [7.47, 10.28, 10.49], "In20": [1.78, 0.94, 1.92], "In21": [7.16, 10.37, 5.18], "In22": [9.8, 1.85, 1.76], "In26": [9.24, 5.39, 3.32], "In27": [4.15, 6.0, 7.16], "In28": [4.03, 4.37, -1.19], "In29": [4.21, 2.95, 3.07], "O31": [3.22, 2.65, 10.8], "O32": [10.76, 5.27, 7.3], "O33": [8.23, 0.61, 1.42], "O34": [9.15, 3.82, 1.72], "O36": [5.91, 3.57, 10.39], "O37": [8.75, 0.29, 6.67], "O38": [4.2, 0.2, 8.36], "O40": [9.51, 10.53, 9.45], "O42": [1.52, 2.89, 8.27], "O43": [3.67, 7.94, 6.8], "O44": [4.59, 4.95, 2.68], "O48": [5.3, 3.45, 4.84], "O53": [6.0, 2.7, 1.94], "O55": [0.29, 4.96, -0.02], "O56": [0.05, 4.66, 4.52], "O57": [3.78, 8.29, 9.83], "O58": [3.01, 5.58, 11.17], "O59": [10.68, 1.59, 3.6], "O60": [8.1, 6.18, 7.93], "O63": [6.92, 0.89, 9.01], "O64": [1.23, 8.16, 8.89], "O66": [0.58, 2.06, 0.57], "O67": [3.89, 1.02, 2.38], "O68": [2.17, 3.11, 2.6], "O69": [5.74, 5.93, 5.86], "O70": [6.51, 8.73, 6.22], "O71": [7.1, 2.93, 7.39], "O73": [10.29, 2.39, 6.49], "O74": [2.61, 5.63, 8.68], "O75": [1.3, 10.94, 8.26], "O76": [4.42, 3.07, 7.9], "O77": [8.9, 3.31, 9.44], "O79": [0.43, 0.05, 5.98], "O82": [2.24, 2.15, 5.53], "O84": [8.86, 6.84, 4.8], "O85": [10.15, 6.92, 2.17], "O86": [5.77, 1.06, 6.16], "O89": [5.46, 10.79, 0.04], "Zn91": [10.05, 6.83, 8.25], "Zn93": [1.07, 3.0, 4.18], "Zn94": [1.79, 3.9, 0.84], "Zn95": [10.36, 10.05, 7.6], "Zn97": [3.73, 3.21, 6.04], "Zn98": [9.04, 9.61, 2.28], "Zn99": [1.86, 9.8, 5.04], "Zn101": [6.83, 1.14, 2.68], "Zn102": [1.81, 1.58, 9.84], "Zn103": [5.07, 1.97, 0.34], "Ta105": [5.46, 1.45, 7.91]}}, {"charge": "0", "unpaired_electrons": 0, "carriers": "some trapped elsewhere in the film", "formation_energy_in_r2scan_ev": -2.52, "correction_included_in_hse06_ev": 0.27, "bonds_of_the_added_Ta": "O at 1.81, O at 1.85, O at 1.92, O at 2.01, O at 2.15, O at 2.72 Å", "shortest_new_or_shortened_unbridged_contacts_between_the_films_cations": ["In16–Zn99 at 2.76 Å"], "trapped_pairs": [{"what": "a pair of electrons", "mainly_on": [{"atom": "In16", "share": 0.38, "from_the_added_atom_angstrom": 4.3, "bonds": "O at 2.27, O at 2.34, O at 2.37, Zn at 2.76 Å"}]}], "other_minima": [{"uncorrected_energy_over_this_in_hse06_ev": 0.16, "unpaired_electrons": 0, "carriers": "some spread over the cell"}, {"uncorrected_energy_over_this_in_hse06_ev": 0.73, "unpaired_electrons": 2, "carriers": "some away from the defect"}], "unpaired_electrons_tried_in_either_method": [0, 2], "starts": {"HSE06": 5, "r²SCAN": 19}, "largest_force_ev_per_angstrom": 0.008, "relaxed_positions_of_atoms_that_moved_over_0.15_angstrom": {"Ga1": [5.84, 5.68, 3.9], "Ga2": [9.65, 0.83, 5.21], "Ga3": [9.52, 4.15, 10.92], "Ga5": [3.9, 9.81, 0.09], "Ga6": [2.3, 7.07, 9.95], "Ga8": [7.89, 7.33, -0.03], "Ga9": [9.99, 4.16, 6.1], "Ga10": [1.0, 1.55, 7.09], "Ga11": [1.54, 4.58, 7.63], "Ga13": [6.94, 3.03, 5.49], "Ga14": [4.88, 8.24, 5.4], "In15": [8.82, 1.58, 8.37], "In16": [2.72, 9.18, 7.73], "In17": [6.45, 4.53, 12.1], "In18": [7.46, 10.24, 10.57], "In21": [6.95, 10.45, 5.35], "In22": [9.73, 1.86, 1.89], "In24": [11.2, 9.59, 10.36], "In26": [9.31, 5.38, 3.33], "In27": [4.3, 5.61, 7.02], "In28": [3.97, 4.45, -1.17], "In29": [4.17, 2.98, 2.96], "O30": [9.65, 7.41, 10.26], "O31": [3.13, 2.85, 10.97], "O32": [10.78, 5.27, 7.35], "O33": [8.19, 0.63, 1.53], "O34": [9.22, 3.83, 1.72], "O35": [7.7, 1.58, 4.58], "O36": [5.85, 3.49, 10.23], "O37": [8.61, 0.28, 6.77], "O38": [4.11, 1.04, 9.19], "O40": [9.35, 10.44, 9.56], "O41": [10.79, 9.94, 1.5], "O42": [1.63, 2.9, 8.26], "O43": [3.76, 7.51, 6.61], "O44": [4.68, 4.98, 2.62], "O48": [5.19, 3.05, 4.81], "O49": [2.54, 4.83, 6.02], "O50": [9.5, 8.34, 7.09], "O53": [5.95, 2.67, 1.83], "O54": [2.22, 6.73, 3.13], "O55": [0.32, 5.02, 0.03], "O56": [0.05, 4.66, 4.58], "O57": [3.72, 8.37, 9.73], "O58": [3.18, 5.83, 11.09], "O59": [10.53, 1.64, 3.76], "O62": [8.03, 5.35, 10.82], "O63": [6.94, 1.01, 9.2], "O64": [1.03, 8.06, 8.9], "O65": [5.94, 6.78, 0.73], "O66": [0.48, 2.06, 0.72], "O68": [2.11, 3.12, 2.71], "O69": [5.91, 5.52, 5.7], "O70": [6.52, 8.6, 6.19], "O71": [7.07, 2.97, 7.38], "O73": [10.19, 2.39, 6.62], "O74": [2.62, 5.66, 8.64], "O75": [0.81, 11.13, 8.54], "O76": [4.44, 3.4, 7.74], "O77": [8.95, 3.31, 9.44], "O78": [7.3, 5.32, 2.91], "O79": [0.28, 0.02, 6.07], "O82": [2.09, 1.94, 5.61], "O84": [8.81, 6.88, 4.72], "O85": [10.21, 6.93, 2.22], "O86": [5.5, 0.79, 6.64], "O88": [1.37, 7.87, 0.52], "O89": [5.5, 10.68, 0.22], "Zn91": [10.15, 6.89, 8.32], "Zn93": [1.04, 2.94, 4.3], "Zn94": [1.59, 3.77, 0.91], "Zn95": [10.28, 9.98, 7.65], "Zn96": [5.33, 7.31, 9.88], "Zn97": [3.64, 2.89, 6.01], "Zn99": [1.85, 9.85, 5.2], "Zn101": [6.75, 1.18, 2.75], "Zn102": [2.17, 1.52, 9.73], "Zn103": [4.98, 1.87, 0.24], "Zn104": [6.17, 8.51, 2.24], "Ta105": [5.49, 1.74, 8.17]}}, {"charge": "−1", "unpaired_electrons": 1, "carriers": "some spread over the cell", "bonds_of_the_added_Ta": "O at 1.81, O at 1.84, O at 1.92, O at 2.01, O at 2.16, O at 2.74 Å", "shortest_new_or_shortened_unbridged_contacts_between_the_films_cations": ["In16–Zn99 at 2.75 Å"], "atoms_with_most_spin": [{"atom": "In16", "spin": 0.04, "from_the_added_atom_angstrom": 4.2, "bonds": "O at 2.28, O at 2.34, O at 2.41, Zn at 2.75 Å"}], "unpaired_electrons_tried_in_either_method": [1, 3], "starts": {"HSE06": 2, "r²SCAN": 15}, "largest_force_ev_per_angstrom": 0.016, "relaxed_positions_of_atoms_that_moved_over_0.15_angstrom": {"Ga1": [5.82, 5.69, 3.93], "Ga2": [9.65, 0.84, 5.21], "Ga3": [9.5, 4.16, 10.93], "Ga5": [3.89, 9.79, 0.11], "Ga6": [2.31, 7.05, 9.94], "Ga8": [8.01, 7.37, -0.07], "Ga9": [10.0, 4.16, 6.1], "Ga10": [1.0, 1.55, 7.1], "Ga11": [1.55, 4.58, 7.63], "Ga13": [6.94, 3.03, 5.5], "Ga14": [4.87, 8.25, 5.41], "In15": [8.81, 1.6, 8.38], "In16": [2.73, 9.2, 7.74], "In17": [6.43, 4.55, 12.12], "In18": [7.45, 10.26, 10.58], "In21": [6.95, 10.44, 5.35], "In22": [9.74, 1.86, 1.88], "In24": [11.19, 9.57, 10.37], "In26": [9.31, 5.38, 3.33], "In27": [4.3, 5.61, 7.04], "In28": [3.97, 4.44, -1.16], "In29": [4.17, 2.97, 2.99], "O30": [9.74, 7.44, 10.25], "O31": [3.14, 2.81, 10.97], "O32": [10.79, 5.27, 7.34], "O33": [8.18, 0.61, 1.54], "O34": [9.19, 3.84, 1.73], "O35": [7.7, 1.58, 4.58], "O36": [5.85, 3.48, 10.24], "O37": [8.61, 0.28, 6.78], "O38": [4.09, 1.02, 9.16], "O40": [9.35, 10.45, 9.57], "O41": [10.78, 9.94, 1.51], "O42": [1.64, 2.9, 8.27], "O43": [3.75, 7.5, 6.61], "O44": [4.65, 4.97, 2.67], "O48": [5.19, 3.03, 4.83], "O49": [2.56, 4.82, 6.02], "O50": [9.51, 8.34, 7.1], "O51": [2.01, 10.1, 3.24], "O53": [5.95, 2.68, 1.84], "O54": [2.21, 6.74, 3.14], "O55": [0.31, 5.02, 0.02], "O56": [0.06, 4.67, 4.58], "O57": [3.73, 8.34, 9.76], "O58": [3.07, 5.75, 11.12], "O59": [10.51, 1.65, 3.76], "O63": [6.93, 1.02, 9.21], "O64": [1.06, 8.05, 8.89], "O65": [5.79, 6.76, 0.81], "O66": [0.48, 2.07, 0.7], "O68": [2.11, 3.12, 2.71], "O69": [5.92, 5.49, 5.73], "O70": [6.51, 8.61, 6.21], "O71": [7.07, 2.96, 7.39], "O73": [10.19, 2.4, 6.63], "O74": [2.64, 5.65, 8.63], "O75": [0.8, 11.13, 8.55], "O76": [4.44, 3.4, 7.75], "O77": [8.93, 3.34, 9.44], "O78": [7.29, 5.34, 2.93], "O79": [0.27, 0.02, 6.08], "O81": [9.03, 9.79, 4.3], "O82": [2.09, 1.94, 5.62], "O84": [8.83, 6.89, 4.73], "O85": [10.22, 6.94, 2.22], "O86": [5.5, 0.78, 6.64], "O88": [1.4, 7.88, 0.54], "O89": [5.48, 10.67, 0.21], "Zn91": [10.2, 6.91, 8.3], "Zn93": [1.04, 2.94, 4.3], "Zn94": [1.61, 3.78, 0.9], "Zn95": [10.26, 10.01, 7.66], "Zn97": [3.63, 2.9, 6.02], "Zn99": [1.86, 9.87, 5.22], "Zn101": [6.76, 1.18, 2.76], "Zn102": [2.16, 1.51, 9.74], "Zn103": [4.98, 1.87, 0.26], "Zn104": [6.15, 8.47, 2.24], "Ta105": [5.48, 1.73, 8.18]}}]}